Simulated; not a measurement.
{"formula": "NbVO4", "space_group": "I4_1md", "property": "relaxed structure and formation energy", "method": {"name": "r²SCAN+U (U = 1 eV on V)", "program": "dft", "known_error": "On oxides and halides with a U in our tests, it missed measured formation enthalpies by 0.03 eV per atom and volumes by 1% on average. Its competing phases and elements may have used any of our builds. Put on one zero, their energies agreed within 0.13 meV per atom in nine of ten, but about one magnetic run in fifty ended in another state."}, "notes": ["A learned potential took the relaxation's first steps, and DFT finished it. No distortion of lower symmetry was looked for, except any that an order of spins or orbitals brings, so the crystal may be unstable against one.", "The hull is built from a list of measured and predicted phases of these elements, in the same method. Most of those were relaxed by a learned potential and then loosely by DFT, which in a few left the potential's cell as it was.", "The energies of the metals with a U, and of O₂, F₂ and Cl₂, each have a shift that is fitted to measured formation enthalpies.", "A label such as O1 counts that element's sites, in the structure's order.", "The formation energy is relative to bcc Nb, V's fitted energy and O₂'s fitted energy.", "In our tests on oxides, the gap in r²SCAN with a U missed measured ones by 0.5 eV on average, and was about as often too wide as too narrow.", "r²SCAN+U can choose the wrong magnetic order, or give one to a crystal that really has none."], "caution": "Some of these results are doubtful; see the notes after them.", "structure": {"cell": {"a": 6.623, "c": 6.068}, "sites": [["Nb", "4a", 0, 0, 0], ["V", "4a", 0, 0, 0.4876], ["O", "8b", 0, 0.2984, 0.4788], ["O", "8b", 0, 0.302, 0.99]], "relaxed_in": "r²SCAN+U (U = 1 eV on V)", "before_relaxation": {"source": "a guess, made by putting other elements into another crystal's structure, and relaxing or resizing it with learned potentials", "space_group": "I4_1md", "cell": {"a": 6.642, "c": 6.074}, "sites": [["Nb", "4a", 0, 0, 0], ["V", "4a", 0, 0, 0.4886], ["O", "8b", 0, 0.2968, 0.484], ["O", "8b", 0, 0.3031, 0.9871]]}}, "values": {"formation_energy_eV_per_atom": -2.829, "energy_above_hull_meV_per_atom": 5, "band_gap_eV": 1.11, "gap_is_direct": false, "least_direct_gap_eV": 1.16, "density_g_per_cm3": 5.19, "volume_Å3_per_atom": 11.09, "magnetic_order": "ferromagnetic", "kind_of_order_is_decided_in_this_method": true, "net_moment_μB_per_formula_unit": 2.0, "dimensions_of_bonding": 3, "is_polar": true, "nearest_neighbours_Å": {"Nb–O": 1.93, "V–O": 1.98}, "neighbours": {"Nb": "6 O (2 at 1.93, 2 at 2.00 and 2 at 2.05 Å) [NbO₆ octahedron, angles 79 to 96°]", "V": "6 O (2 at 1.98, 2 at 2.02 and 2 at 2.06 Å) [VO₆ octahedron, angles 81 to 99°]", "O1": "1 Nb at 1.93 Å and 2 V at 1.98 and 2.06 Å", "O2": "2 Nb at 2.00 and 2.05 Å and 1 V at 2.02 Å"}, "shortest_distances_of_other_pairs_Å": {"Nb–V": 2.96, "Nb–Nb": 3.64, "V–V": 3.64}, "lowest_mixture_of_other_formulas": [{"formula": "Nb2O5", "space_group": "C2/c", "share_of_atoms": 0.583, "formation_energy_eV_per_atom": -2.995, "structure_is_from": "the Materials Project"}, {"formula": "V2O3", "space_group": "C2/c", "share_of_atoms": 0.417, "formation_energy_eV_per_atom": -2.517, "structure_is_from": "the Materials Project"}], "energy_above_that_mixture_meV_per_atom": -33}, "notes_on_the_results": {"notes": ["Through its 6 O, Nb shares edges with 2 V, and corners with 4 Nb (Nb–O–Nb 128°) and 4 V. Through its 6 O, V shares edges with 2 Nb, and corners with 4 Nb and 4 V (V–O–V 129°).", "The crystal lies 5 meV per atom above another structure of this formula, one from OQMD in space group C2/m. That structure has a formation energy of −2.834 eV per atom and 12.8 Å³ per atom, and is listed with 12 atoms in its primitive cell. On its own mesh of k-points, that structure's gap is 1.5 eV in r²SCAN+U (a full calculation may find another magnetic order, and a gap that differs by about 1 eV).", "The relaxed crystal is itself among the listed phases, one built by analogy with a form of TaVO₄.", "Occupations of the d shells' natural orbitals, out of 1 for each spin, with U = 1 eV on V: V, majority 0.96 × 2, 0.25 × 2, 0.15 and minority 0.21 × 2, 0.09, 0.08, 0.06.", "The electrons with a U may settle in several states, and this is the lowest that a search found in this cell.", "The band gap is indirect, from a point near k = (0.58, 0, 0) to a point near k = (0.39, 0.01, 0). At their nearest, the two edges' k-points lie 0.18 Å⁻¹ apart. Both edges of the gap belong to the majority spin. The least direct gap within one spin lies at a point near k = (0.46, 0, 0.04). Here k is in the reciprocal axes of the conventional cell."]}, "run_times": {"relaxation_and_ground_state": ["The learned potential PET-OMat, first guess at the structure, which DFT may not use (12 atoms): 10 s on 4 vCPUs (AMD EPYC).", "r²SCAN+U single point, 13 runs: from 3 s (12 atoms, 4×4×4 k-mesh, light settings) to 39 s (12 atoms, 7×7×7 k-mesh, spin-polarised) on 4 vCPUs (AMD EPYC), summing to 3.1 min.", "r²SCAN+U single point (24 atoms, 180 k-points, spin-polarised): 18 s on 16 vCPUs (AMD EPYC).", "r²SCAN+U search for the lowest filling of the orbitals, 2 runs (12 atoms, 3×3×3 k-mesh, spin-polarised, light settings): 4 to 14 s each on 4 vCPUs (AMD EPYC).", "r²SCAN+U relaxation (12 atoms, 4×4×4 k-mesh, spin-polarised, 7 steps): 11 s on 4 vCPUs (AMD EPYC).", "r²SCAN+U single point with band energies, 3 runs (12 atoms, 360 k-points, spin-polarised): from 8 s (bands at 68 k-points) to 12 s (bands at 61 k-points) on 16 vCPUs (AMD EPYC), summing to 29 s.", "Together these used 28 vCPU-minutes."]}}